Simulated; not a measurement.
{"formula": "Bi2In3S7", "space_group": "Cmc2_1", "property": "electric field gradients and quadrupole couplings", "method": {"name": "r²SCAN+rVV10", "program": "dft", "known_error": "In our tests on 74 crystals, 83 quadrupole couplings of various elements lay typically 10% from the measured ones, and within 25% four times in five, though small ones can be far off."}, "notes": ["The gradients are for atoms at rest. Vzz is the tensor's principal value of largest size. A coupling is the size of eQVzz/h, for the isotope's tabulated quadrupole moment Q (Stone, IAEA, INDC(NDS)-0833, 2021, and for Bi arXiv:2503.19488). A site's number counts its element's sites in the structure's order. The gradients are calculated with harder PAW data than usual, which can change the gradients at elements other than Bi by about a tenth.", "Spin–orbit coupling is left out, which can move the gradients at and beside Bi and In. In our tests it moved some heavy elements' by next to nothing, and Bi's in Bi₂Se₃ by over half."], "caution": "Some of these results are doubtful; see the notes after them.", "structure": {"cell": {"a": 24.156, "b": 6.8, "c": 7.163}, "sites": [["Bi", "8b", 0.1071, 0.2455, 0], ["In", "4a", 0, 0.2125, 0.4785], ["In", "8b", 0.1979, 0.2468, 0.4298], ["S", "4a", 0, 0.1252, 0.8241], ["S", "8b", 0.0865, 0.3797, 0.3722], ["S", "8b", 0.1591, 0.0526, 0.7179], ["S", "8b", 0.2094, 0.3998, 0.0768]], "relaxed_in": "r²SCAN+rVV10", "starting_structure": "a calculated one from the Alexandria database"}, "values": {"sites": {"Bi": {"Vzz_1e21_V_per_m2": 9.35, "asymmetry": 0.51, "Vzz_axis": "at 81° to its shortest bond (to S)", "isotope": "209Bi", "quadrupole_coupling_size_MHz": 95.4, "highest_NQR_line_MHz": 15.6}, "In1": {"Vzz_1e21_V_per_m2": 5.15, "asymmetry": 0.65, "isotope": "115In", "quadrupole_coupling_size_MHz": 96.1, "highest_NQR_line_MHz": 15.5}, "In2": {"Vzz_1e21_V_per_m2": 5.67, "asymmetry": 0.16, "isotope": "115In", "quadrupole_coupling_size_MHz": 106, "highest_NQR_line_MHz": 17.6}, "S1": {"Vzz_1e21_V_per_m2": 8.83, "asymmetry": 0.18, "isotope": "33S", "quadrupole_coupling_size_MHz": 14.8, "highest_NQR_line_MHz": 7.45}, "S2": {"Vzz_1e21_V_per_m2": -7.95, "asymmetry": 0.82, "isotope": "33S", "quadrupole_coupling_size_MHz": 13.3, "highest_NQR_line_MHz": 7.38}, "S3": {"Vzz_1e21_V_per_m2": -5.54, "asymmetry": 0.26, "isotope": "33S", "quadrupole_coupling_size_MHz": 9.3, "highest_NQR_line_MHz": 4.7}, "S4": {"Vzz_1e21_V_per_m2": -4.19, "asymmetry": 0.38, "isotope": "33S", "quadrupole_coupling_size_MHz": 7.04, "highest_NQR_line_MHz": 3.6}}}, "ground_state": {"method": "r²SCAN+rVV10", "program": "dft", "energy_above_hull_meV_per_atom": 125, "magnetic_order": "none"}, "notes_on_the_results": {"notes": ["By Löwdin's projections, Bi's p orbital along the axis of Vzz holds 0.70 electrons, and the two across it 0.73 each on average. These counts move charge from anions to cations, so they compare only between sites with like neighbours, and to about 0.03 electron. So small an imbalance says little about the gradient.", "At In1, In2, S1, S2, S3 and S4, a coarser mesh of k-points may change the gradient by up to a quarter, or by 0.04 × 10²¹ V/m² where it is small.", "Where the asymmetry is near 1, Vzz's sign and axis say little.", "The remaining notes are on the crystal's structure and ground state.", "The ground state's Fermi level lies about 0.8 eV above a gap of about 1.0 eV, with 2 electrons between them for every 24 atoms."]}, "run_times": {"this_property": ["r²SCAN+rVV10 single point with electric field gradients, 2 runs (24 atoms, 800 eV cutoff): 2.0 min (200 k-points) and 4.0 min (336 k-points) on 16 vCPUs.", "r²SCAN+rVV10 single point (24 atoms, 200 k-points): 68 s on 16 vCPUs (AMD EPYC).", "Together these used 1.9 vCPU-hours."]}}